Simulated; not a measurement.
{"formula": "Pd8Ga2Sn", "space_group": "C2/m", "property": "Bader charges", "method": {"name": "r²SCAN, with Bader's analysis of the density", "program": "our DFT code", "known_error": "In our tests on over 100 crystals, our DFT code's and VASP's mean charges of an element differed by 0.01 e in the median, and by about 0.3 e at most, in perchlorates, where our DFT code's match a calculation with all the electrons."}, "notes": ["A Bader charge is not an oxidation state: in a salt it's usually smaller, and in an alloy it also counts how the atoms share the space.", "Our own script averages the atoms' charges, and gives any maximum of the density on a bond between two like atoms of a non-metal or metalloid to those atoms.", "Electrons between the atoms, as in an electride, count as an atom's unless the density has a maximum there.", "The values leave out spin–orbit coupling."], "values": {"mean_charges_e": {"Pd": -0.27, "Ga": 0.69, "Sn": 0.8}, "mean_basin_volumes_Å3": {"Pd": 16.2, "Ga": 11.3, "Sn": 16.0}}, "structure": {"cell": {"a": 14.013, "b": 4.062, "c": 6.293, "beta": 109.72}, "sites": [["Pd", "4i", 0.0999, 0, 0.4728], ["Pd", "4i", 0.1768, 0, 0.936], ["Pd", "4i", 0.3314, 0, 0.751], ["Pd", "4i", 0.4642, 0, 0.2589], ["Ga", "4i", 0.2948, 0, 0.3306], ["Sn", "2a", 0, 0, 0]], "relaxed_in": "r²SCAN", "starting_structure": "a calculated one from the Alexandria database"}, "ground_state": {"method": "r²SCAN", "program": "our DFT code", "energy_above_hull_meV_per_atom": 35, "magnetic_order": "none"}, "run_times": {"this_property": ["Our DFT code, r²SCAN single point with Bader charges (11 atoms, 560 k-points): 36 s on 16 vCPUs (Intel Xeon)."]}}